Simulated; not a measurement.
{"formula": "Ag2Au4Ga", "space_group": "C2/m", "property": "orbital make-up of the electronic states", "method": {"name": "r²SCAN, with Löwdin's projections of the states", "program": "our DFT code", "known_error": "In our tests on 61 crystals, our DFT code and VASP agreed within 0.05 eV on a centre and 1 point on a share nine times in ten, but another choice of orbitals often changes a share by 10 to 60% of itself, and typically moves a centre by 0.1 eV, or by 0.3 for an early metal's d and 0.7 for a metal's p."}, "notes": ["Our DFT code projects the states on free atoms' orbitals, made orthogonal by Löwdin's method, and our own script averages over energy, so counts and shares are approximate.", "A shell's centre is the mean energy of the middle 80% of its filled states, over all its element's atoms, and its marks are the means around their 10% and 90% points. Its count includes its share of the bonds, so a formally empty shell has one too.", "Energies are from the Fermi level, and states are counted down to −12 eV, or −17 for Ga 4s and Ga 4p. A shell may have gaps between its marks, so its centre is a mean and needn't be a level. Weight in a distant band can pull a mark far out, and the centre too.", "Densities of states are of both spins, and are converged to about 5%, except beside narrow peaks and in dips. Those at the Fermi level are averaged over about 0.1 eV, so beside a steep edge they take in its tail.", "These states are calculated without spin–orbit coupling, which would split Au 5d."], "caution": "Some of these results are doubtful; see the notes after them.", "structure": {"cell": {"a": 14.677, "b": 2.9, "c": 6.52, "beta": 115.54}, "sites": [["Ag", "4i", 0.2299, 0, 0.1908], ["Au", "4i", 0.0899, 0, 0.7287], ["Au", "4i", 0.3923, 0, 0.6381], ["Ga", "2a", 0, 0, 0]], "relaxed_in": "r²SCAN", "starting_structure": "a calculated one from the Alexandria database"}, "values": {"filled_shells": {"Ag 4d": {"electrons_per_atom": 9.9, "centre_eV": -4.55, "lower_mark_eV": -6.0, "upper_mark_eV": -3.1}, "Au 5d": {"electrons_per_atom": 9.7, "centre_eV": -4.57, "lower_mark_eV": -6.4, "upper_mark_eV": -2.8}, "Ga 4s": {"electrons_per_atom": 1.3, "centre_eV": -7.07, "lower_mark_eV": -10.0, "upper_mark_eV": -1.4}, "Ga 4p": {"electrons_per_atom": 2.4, "centre_eV": -4.32, "lower_mark_eV": -8.0, "upper_mark_eV": -0.6}}, "states_at_the_fermi_level_per_eV_per_atom": 0.27, "mean_states_per_eV_per_atom_in_ranges_from_the_fermi_level": {"−1.5 to 0 eV": 0.28, "−0.3 to 0 eV": 0.28, "0 to 0.3 eV": 0.25, "0 to 1.5 eV": 0.29}, "shares_at_the_fermi_level_percent": {"Ga 4p": 22, "Au 5d": 17, "Ga 4s": 5, "Ag 4d": 4, "the rest": 52}, "states_at_the_fermi_level_per_eV_per_atom_of_its_element": {"Ag 4d": 0.042, "Au 5d": 0.079, "Ga 4s": 0.092, "Ga 4p": 0.41}}, "ground_state": {"method": "r²SCAN", "program": "our DFT code", "energy_above_hull_meV_per_atom": 72, "magnetic_order": "none"}, "notes_on_the_results": {"notes": ["Within 1.5 eV of the Fermi level the density of states, per eV and atom and averaged over about 0.1 eV, is highest (0.33) at +1.00 eV. Within 1.5 eV of the Fermi level it is lowest (0.24) at +0.25 eV.", "The rest of the states lies in shells that aren't named, such as most elements' outer s, or in no orbital, as between the atoms. At the Fermi level it is so large that the named shells are a poor description. Most metals' empty p shells aren't projected on, so their neighbours' counts and shares take in part of that weight."]}, "run_times": {"this_property": ["Our DFT code, r²SCAN single point with density of states (7 atoms, 1,014 k-points, 5,819-point k-mesh for the density of states): 97 s on 16 vCPUs (Intel Xeon)."]}}